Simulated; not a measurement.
{"formula": "HgCdO2", "space_group": "R-3m", "property": "point defect", "of": {"defect": "Hg on Cd's site"}, "method": {"name": "HSE06 supercell at one k-point, with the atoms held where r²SCAN left them after a search in PBEsol, and corrected for its size", "program": "VASP 6.6.1, with our DFT code for the band gap and the permittivities, and pydefect 0.10.1 for the correction", "known_error": "This sort of defect wasn't checked systematically, but donors' levels deeper than 0.1 eV were 0.3 eV from measured ones on average, and anion vacancies' 0.5 eV; it binds localised holes less deeply than our study in r²SCAN, by up to 2 eV in the widest gaps."}, "notes": ["Charges from +2 to −2 were calculated, in a supercell of 48 atoms whose images lie 9.6 Å apart. There, at one mean-value k-point, away from Γ, VASP relaxed 16 defect structures with PBEsol, and then, with r²SCAN, the best at each charge that the defect held. A relaxation stops, often at its first step in the second functional, once it is predicted to gain under 4 meV more in the first or 8 meV in the second, and that gain is counted. One that runs out of steps may have up to 50 meV left. The size correction (after Kumagai and Oba) uses a static permittivity of 7.4 to 10.5 by axis.", "An electron that might trap itself beside it wasn't sought.", "The remaining notes are on the crystal's structure and ground state.", "The gap of an oxide of Zn, Cd, In or tetravalent Sn in r²SCAN is often half the real one."], "caution": "Some of these results are doubtful; see the notes after them.", "structure": {"cell": {"a": 3.49, "c": 18.682}, "sites": [["Hg", "3a", 0, 0, 0], ["Cd", "3b", 0, 0, 0.5], ["O", "6c", 0, 0, 0.1057]], "relaxed_in": "r²SCAN", "starting_structure": "a calculated one from the Materials Project"}, "values": {"stable_charges": null, "transition_levels": null}, "ground_state": {"method": "r²SCAN", "program": "our DFT code", "energy_above_hull_meV_per_atom": 0, "magnetic_order": "none"}, "notes_on_the_results": {"notes": ["VASP then ran HSE06 on three of the defect's structures and on the perfect cell, with the atoms held. Those are the states that were stable in r²SCAN or might become so, and the hybrid hasn't tested any other charge. The valence-band top is the perfect cell's highest level, moved by r²SCAN's step from its k-point to the true top, and the gap of 1.9 eV is HSE06's by our DFT code. These values leave out spin–orbit coupling, which widens the ground state's gap by 0.04 eV.", "Its levels in HSE06 aren't settled, since the study in r²SCAN, with self-interaction taken out, traps a hole on it, and the hybrid binds it less than that study does, and by under 0.6 eV if at all, on a structure from that study.", "Counting from the valence-band top, the study from r²SCAN's energies, in the same gap, has (+1/0) at 0.34 eV. That study's energy at a charge of +1 isn't plain r²SCAN's, whose self-interaction tends to spread a carrier. The trapped hole's energy is taken from its orbital, as calculated in the same structure without that carrier.", "These further numbers aren't settled. By HSE06's own states, at +1 and 0, (+1/0) lies 0.27 eV above the valence-band top."]}, "run_times": {"this_property": ["Our DFT code, HSE06 single point (4 atoms, 256 k-points): 15 s on 16 vCPUs (AMD EPYC).", "Our DFT code, r²SCAN single point with band energies (4 atoms, 432 k-points, bands at 4 k-points): 5 s on 4 vCPUs (AMD EPYC).", "Our DFT code, r²SCAN DFPT Γ-point phonons, permittivity and Born charges with their ground state (4 atoms, 432 k-points, 1,372-point k-mesh for the density and further k-points of its own for the field's response): 41 s on 16 vCPUs (AMD EPYC).", "pydefect, finite-size charge corrections, 20 runs: 2 to 5 s each on 4 vCPUs (AMD EPYC), summing to 49 s.", "Its runs, timed or not, include those on the perfect crystal, and the semilocal search for the defect's structures."]}}